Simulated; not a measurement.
{"formula": "BaMg3Ag2", "space_group": "C2/m", "property": "relaxed structure and formation energy", "method": {"name": "r²SCAN", "program": "dft", "known_error": "On alloys and other crystals with few anions or none in our tests, it missed measured formation enthalpies by 0.05 eV per atom and volumes by 1.5% on average. Its competing phases and elements may have used any of our builds. Put on one zero, their energies agreed within 0.13 meV per atom in nine of ten, but about one magnetic run in fifty ended in another state."}, "notes": ["A learned potential took the relaxation's first steps, and DFT finished it. No distortion of lower symmetry was looked for, except any that an order of spins or orbitals brings, so the crystal may be unstable against one.", "The hull is built from a list of measured and predicted phases of these elements, in the same method. Most of those were relaxed by a learned potential and then loosely by DFT, which in a few left the potential's cell as it was.", "In our tests the cohesive energies of 22 transition metals missed by 0.4 eV per atom on average, and a compound carries its elements' errors in proportion.", "The states at the Fermi level are averaged over about 0.1 eV.", "A label such as Mg1 counts that element's sites, in the structure's order.", "The formation energy is relative to bcc Ba, hcp Mg and fcc Ag."], "values": {"formation_energy_eV_per_atom": -0.171, "energy_above_hull_meV_per_atom": 33, "cohesive_energy_eV_per_atom": 2.32, "band_gap_eV": 0.0, "states_at_fermi_level_per_eV_per_atom": 0.5, "unenhanced_sommerfeld_coefficient_mJ_per_K2_per_mol_of_atoms": 1.17, "density_g_per_cm3": 4.46, "volume_Å3_per_atom": 26.45, "magnetic_order": "none", "dimensions_of_bonding": 3, "is_polar": false, "nearest_neighbours_Å": {"Mg–Ag": 2.76, "Ag–Ag": 2.81, "Ba–Ag": 3.59}, "neighbours": {"Ba": "7 Ag at 3.59 to 3.93 Å and 8 Mg at 3.82 to 4.03 Å", "Mg1": "3 Ag (1 at 2.76 and 2 at 2.82 Å), 7 Mg at 3.12 to 3.35 Å and 2 Ba at 3.82 and 3.91 Å [1 more Ag at 3.75 Å]", "Mg2": "4 Ag (1 at 2.83, 1 at 2.84 and 2 at 2.96 Å), 5 Mg (1 at 3.00, 2 at 3.12 and 2 at 3.25 Å) and 3 Ba (2 at 3.90 and 1 at 3.99 Å)", "Mg3": "3 Ag (1 at 2.82 and 2 at 2.83 Å), 6 Mg at 3.00 to 3.35 Å and 3 Ba (2 at 3.97 and 1 at 4.03 Å)", "Ag1": "6 Mg (1 at 2.76, 3 at 2.83 and 2 at 2.96 Å) and 3 Ba (2 at 3.63 and 1 at 3.93 Å) [1 more Mg at 3.75 Å]", "Ag2": "1 Ag at 2.81 Å, 4 Mg (3 at 2.82 and 1 at 2.84 Å) and 4 Ba (2 at 3.59 and 2 at 3.61 Å)"}, "lowest_mixture_of_other_formulas": [{"formula": "BaMg4Ag2", "space_group": "P4_2/mnm", "share_of_atoms": 0.875, "formation_energy_eV_per_atom": -0.191, "structure_is_from": "Alexandria"}, {"formula": "BaAg2", "space_group": "P6/mmm", "share_of_atoms": 0.125, "formation_energy_eV_per_atom": -0.291, "structure_is_from": "the Materials Project"}], "energy_above_that_mixture_meV_per_atom": 33}, "structure": {"cell": {"a": 17.292, "b": 4.596, "c": 8.863, "beta": 115.69}, "sites": [["Ba", "4i", 0.1502, 0, 0.0698], ["Mg", "4i", 0.0369, 0, 0.367], ["Mg", "4i", 0.3175, 0, 0.5523], ["Mg", "4i", 0.4079, 0, 0.3296], ["Ag", "4i", 0.1858, 0, 0.6608], ["Ag", "4i", 0.4819, 0, 0.8296]], "relaxed_in": "r²SCAN", "before_relaxation": {"source": "a calculated one from the Alexandria database", "space_group": "C2/m", "cell": {"a": 17.715, "b": 4.603, "c": 8.831, "beta": 116.27}, "sites": [["Ba", "4i", 0.1494, 0, 0.0686], ["Mg", "4i", 0.0382, 0, 0.371], ["Mg", "4i", 0.3167, 0, 0.5516], ["Mg", "4i", 0.407, 0, 0.3278], ["Ag", "4i", 0.1888, 0, 0.665], ["Ag", "4i", 0.4818, 0, 0.8262]]}}, "notes_on_the_results": {"notes": ["Another structure of this formula, one from Alexandria in space group P6/mmm, lies 26 meV per atom below the crystal. That structure has a formation energy of −0.197 eV per atom and 25.5 Å³ per atom, and is listed with 18 atoms in its primitive cell. On its own mesh of k-points, that structure's gap is zero in r²SCAN.", "The BaAg₂ in the mixture lies 7 meV per atom below a measured form, which is in space group Imma (COD 2009180).", "No lower state came from starting with parallel spins."]}, "run_times": {"relaxation_and_ground_state": ["The learned potential PET-MAD, first guess at the structure, which DFT may not use (12 atoms): 15 s on 4 vCPUs (AMD EPYC).", "r²SCAN single point, 2 runs (12 atoms): 19 s (108 k-points, light settings) and 65 s (36 k-points, spin-polarised) on 4 vCPUs (Intel Xeon).", "r²SCAN single point, 3 runs (12 atoms): from 9 s (108 k-points, spin-polarised, light settings) to 25 s (324 k-points) on 16 vCPUs, summing to 46 s.", "r²SCAN relaxation, 2 runs (12 atoms, 4 steps): 9 s (135 k-points) and 27 s (324 k-points) on 16 vCPUs.", "r²SCAN single point with band energies (12 atoms, 144 k-points, bands at 214 k-points): 17 s on 16 vCPUs (AMD EPYC).", "Together these used 33 vCPU-minutes."]}}